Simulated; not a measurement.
{"material": "amorphous Si₆₈B₂₂Mg₁₀ oxide", "family": "silicate glasses and oxynitrides", "design": {"base": "Si", "second": "Mg", "second_percent": 10, "third": "B", "third_percent": 22, "fourth": null, "fourth_percent": 0, "nitrogen": 0}, "nominal_atomic_percent": {"B": 7.89, "Mg": 3.58, "O": 64.16, "Si": 24.37}, "method": "One cell of this glass, which learned potentials quenched from the melt and DFT then relaxed. One cell's values scatter about the glass's. Springs kept the hot anions from pairing. So fast a quench leaves more disorder than a real glass has, and the composition may really crystallise or unmix. VASP then calculated the cells in r²SCAN+rVV10 at one k-point, without spin. A cell counts as relaxed if no force is over 0.15 eV/Å. A learned potential proposes how the ions follow a strain or a field, and directions in which it slides are pinned. That can leave one cell's modulus a fifth too high. The moduli are Voigt's averages, an upper bound. Neighbours are counted within 1.32 times the cation's usual distance to its three nearest anions, and their means are over the cations. The mean bond length averages each kind of bond's median. The formation energy is from the elements' crystals and molecules, whose runs had their own cutoff and k-meshes, with no correction. The electrons' responses are plain r²SCAN's. The spectrum is of independent electrons on a finer mesh, with the empty bands raised by HSE06's shift. Tauc's line is fitted where α is 30,000 to 200,000 per cm, and no gap is given where it ends well below the cells' lowest transitions. The index is at 633 nm, from ε∞ in a finite field, with that spectrum's dispersion.", "check_against_measurements": {"summary": "Against measurements on dense films and bulk glasses of oxides and oxynitrides, this method's mean error, and its root-mean-square error in a change, were: density 1% low and 5% (45 cases); Young's modulus 18% low and 21% (29 cases); index 1% high and 3% (34 cases); dielectric constant κ 3% low and 37% (76 cases); Tauc gap 13% low and 23% (31 cases, and 1 with no value). Over amorphous materials of all sorts, they were 1% high and 2% for 50 bond lengths, and 1% high and 13% for 53 coordination numbers. No formation energy or thermal conductivity was compared.", "properties": {"density": {"bar": "met", "least_change_taken_as_resolved": "12%"}, "Young's modulus": {"bar": "missed, with an error in a change of 21% (23% among films), against a bar of 11% and 64% for predicting no change", "least_change_taken_as_resolved": "26%"}, "refractive index": {"bar": "missed, with an error in a change of 4.1% among films, against a bar of 3.5% and 19% for predicting no change", "least_change_taken_as_resolved": "7%"}, "dielectric constant κ": {"bar": "missed, with an error in a change of 37% (45% among films), against a bar of 15% and 90% for predicting no change", "least_change_taken_as_resolved": "57%"}, "Tauc gap": {"bar": "missed, with an error in a change of 23%, against a bar of 9% and 39% for predicting no change", "least_change_taken_as_resolved": "26%"}, "mean bond length": {"bar": "missed, with an error in a change of 2.7% among films, against a bar of 2% and 22% for predicting no change", "least_change_taken_as_resolved": "4%"}, "mean coordination number": {"bar": "missed, with an error in a change of 13% (15% among films), against a bar of 10% and 69% for predicting no change", "least_change_taken_as_resolved": "17%"}}}, "caution": "Some of these results are doubtful; see the notes after them.", "atoms_in_the_cell": {"B": 8, "Mg": 4, "O": 66, "Si": 25}, "density_g_per_cm3": 2.054, "youngs_modulus_gpa": 46.004, "mean_coordination": 3.73, "mean_bond_length_angstrom": 1.615, "formation_energy_ev_per_atom": -2.868, "bulk_modulus_gpa": 26.54, "shear_modulus_gpa": 18.993, "failures": [], "structure_from_the_learned_potential": {"cubic_cell_side_angstrom": 11.618, "positions_angstrom": {"B": [[10.149, 1.45, 6.781], [5.34, 2.707, 8.563], [0.974, 9.624, 1.084], [6.699, 0.733, 7.911], [3.517, 0.099, 8.436], [7.4, 7.869, 3.805], [4.947, 0.464, 1.137], [8.037, 8.825, 5.792]], "Mg": [[3.252, 2.208, 6.439], [5.883, 10.518, 10.005], [4.675, 4.795, 6.676], [7.545, 4.952, 5.787]], "O": [[10.486, 8.143, 10.67], [2.791, 0.933, 7.851], [8.471, 9.941, 6.41], [5.818, 8.527, 8.472], [8.317, 8.668, 4.467], [10.651, 1.293, 5.497], [6.66, 0.843, 6.565], [10.464, 11.495, 3.211], [8.913, 10.838, 1.144], [6.073, 8.211, 3.804], [5.872, 4.795, 2.441], [1.121, 8.453, 0.39], [1.782, 6.228, 7.456], [2.855, 4.144, 6.21], [2.232, 7.899, 3.286], [5.415, 11.579, 0.101], [4.428, 0.945, 2.202], [4.277, 10.915, 9.032], [3.332, 7.724, 9.165], [11.351, 3.806, 1.622], [2.93, 5.137, 9.532], [11.587, 6.069, 0.312], [9.485, 9.635, 8.768], [3.559, 1.14, 4.856], [9.714, 0.347, 7.502], [10.026, 5.259, 7.903], [6.269, 10.779, 4.499], [3.961, 9.849, 3.693], [1.465, 6.057, 4.942], [10.668, 1.244, 0.985], [1.485, 5.557, 2.386], [7.385, 5.134, 7.708], [9.172, 8.274, 1.58], [11.452, 10.345, 0.97], [10.491, 6.171, 2.663], [8.104, 9.135, 10.85], [9.758, 2.377, 3.139], [8.725, 5.825, 0.815], [8.73, 4.673, 10.043], [7.868, 6.744, 3.183], [5.32, 6.161, 9.827], [4.876, 6.632, 6.976], [6.042, 1.718, 4.106], [1.995, 10.068, 1.887], [3.797, 5.849, 3.663], [4.11, 8.525, 1.502], [6.756, 4.356, 0.067], [4.287, 4.864, 0.197], [8.573, 7.125, 9.112], [7.366, 11.242, 8.505], [7.261, 7.842, 6.378], [6.13, 1.569, 8.812], [5.243, 8.69, 10.822], [4.066, 3.273, 3.41], [6.703, 9.302, 1.321], [5.018, 3.463, 9.671], [9.008, 3.205, 0.657], [0.258, 4.255, 6.391], [0.975, 6.992, 9.768], [4.995, 9.125, 6.039], [5.766, 4.678, 5.036], [10.071, 2.654, 7.366], [9.304, 4.383, 5.486], [8.357, 0.683, 4.584], [6.006, 6.809, 0.855], [4.904, 2.982, 7.341]], "Si": [[5.702, 7.951, 6.925], [1.593, 5.134, 6.264], [10.397, 11.383, 1.592], [8.351, 4.5, 11.576], [5.514, 8.32, 0.789], [4.883, 4.646, 3.7], [5.705, 5.215, 0.92], [4.898, 7.695, 9.528], [0.233, 7.421, 11.107], [8.266, 9.393, 0.845], [0.016, 5.387, 1.775], [8.796, 10.697, 7.792], [4.451, 1.74, 3.723], [3.064, 9.076, 2.6], [9.837, 1.083, 4.119], [9.084, 6.727, 2.089], [5.301, 9.503, 4.506], [6.821, 0.6, 4.96], [10.2, 2.677, 1.605], [4.382, 4.849, 10.185], [2.255, 6.512, 8.948], [9.173, 8.43, 9.805], [2.256, 6.312, 3.585], [8.604, 5.526, 8.649], [10.289, 4.172, 6.707]]}}, "structure_relaxed_by_dft": {"cubic_cell_side_angstrom": 11.623, "positions_angstrom": {"B": [[10.145, 1.445, 6.791], [5.355, 2.723, 8.559], [0.969, 9.633, 1.078], [6.701, 0.729, 7.909], [3.516, 0.099, 8.434], [7.4, 7.87, 3.8], [4.969, 0.464, 1.137], [8.04, 8.816, 5.794]], "Mg": [[3.247, 2.212, 6.431], [5.89, 10.541, 10.01], [4.664, 4.795, 6.673], [7.532, 4.951, 5.814]], "O": [[10.489, 8.123, 10.667], [2.798, 0.938, 7.842], [8.446, 9.932, 6.43], [5.841, 8.534, 8.472], [8.315, 8.666, 4.468], [10.647, 1.285, 5.506], [6.673, 0.83, 6.562], [10.482, 11.496, 3.21], [8.913, 10.844, 1.156], [6.072, 8.215, 3.796], [5.88, 4.785, 2.438], [1.114, 8.455, 0.392], [1.784, 6.24, 7.458], [2.848, 4.15, 6.208], [2.231, 7.893, 3.257], [5.434, 11.58, 0.101], [4.446, 0.953, 2.196], [4.283, 10.925, 9.031], [3.35, 7.739, 9.169], [11.344, 3.803, 1.622], [2.957, 5.153, 9.517], [11.599, 6.069, 0.318], [9.481, 9.633, 8.781], [3.555, 1.139, 4.85], [9.694, 0.345, 7.507], [10.013, 5.269, 7.901], [6.263, 10.779, 4.495], [3.953, 9.845, 3.699], [1.484, 6.072, 4.943], [10.664, 1.247, 0.978], [1.488, 5.534, 2.395], [7.369, 5.119, 7.73], [9.175, 8.278, 1.592], [11.452, 10.355, 0.956], [10.5, 6.17, 2.667], [8.11, 9.124, 10.87], [9.76, 2.367, 3.143], [8.733, 5.832, 0.813], [8.748, 4.671, 10.053], [7.87, 6.74, 3.183], [5.343, 6.181, 9.845], [4.875, 6.627, 7.004], [6.044, 1.716, 4.109], [1.988, 10.079, 1.885], [3.809, 5.858, 3.649], [4.107, 8.555, 1.487], [6.757, 4.375, 0.059], [4.288, 4.88, 0.195], [8.554, 7.122, 9.125], [7.351, 11.234, 8.512], [7.265, 7.819, 6.371], [6.146, 1.582, 8.808], [5.262, 8.705, 10.825], [4.071, 3.278, 3.417], [6.705, 9.315, 1.335], [5.04, 3.486, 9.666], [8.992, 3.209, 0.675], [0.245, 4.281, 6.39], [0.997, 6.996, 9.781], [5.009, 9.111, 6.04], [5.765, 4.691, 5.044], [10.083, 2.657, 7.373], [9.285, 4.371, 5.492], [8.36, 0.666, 4.572], [6.0, 6.82, 0.872], [4.894, 2.983, 7.339]], "Si": [[5.714, 7.941, 6.931], [1.588, 5.146, 6.265], [10.402, 11.389, 1.589], [8.354, 4.506, 11.583], [5.518, 8.335, 0.793], [4.892, 4.651, 3.7], [5.708, 5.226, 0.924], [4.919, 7.71, 9.531], [0.238, 7.419, 11.112], [8.268, 9.397, 0.858], [0.018, 5.381, 1.778], [8.788, 10.693, 7.804], [4.454, 1.739, 3.72], [3.058, 9.087, 2.593], [9.843, 1.07, 4.122], [9.09, 6.728, 2.094], [5.298, 9.5, 4.505], [6.825, 0.592, 4.957], [10.193, 2.675, 1.607], [4.403, 4.867, 10.187], [2.271, 6.527, 8.946], [9.172, 8.424, 9.815], [2.264, 6.312, 3.576], [8.595, 5.525, 8.664], [10.282, 4.176, 6.709]]}}, "notes_on_the_results": {"known_limit": "Over the 6 cells of amorphous Si₆₈B₂₂Mg₁₀ oxide, 3 of the 48 B atoms have only two neighbours. The learned potential's fast quench often leaves such atoms, so boron's coordination here, and the properties that depend on it, needn't be a real glass's."}, "run_times": ["melt and quench on the learned potential PET-MAD-S 1.6 (with VASP's single points, to correct its pressure), 6 runs (100 to 103 atoms): 2,896 to 5,176 s each on 4 vCPUs (AMD EPYC, Intel Xeon).", "r²SCAN+rVV10 relaxation in VASP, 6 runs (100 to 103 atoms): 237 to 865 s each on 16 vCPUs (AMD EPYC).", "r²SCAN response to a field in VASP, 4 runs (100 to 101 atoms): 877 to 1,529 s each on 16 vCPUs (AMD EPYC).", "r²SCAN response to a field in VASP (again, by damped steps, as the Born charges had missed their sum rule), 2 runs (100 atoms): 1,401 to 1,420 s each on 16 vCPUs (AMD EPYC).", "r²SCAN+rVV10 force constants in VASP, 4 runs (100 to 101 atoms): 401 to 735 s each on 16 vCPUs (AMD EPYC).", "r²SCAN+rVV10 elastic constants in VASP, 6 runs (100 to 103 atoms): 669 to 1,370 s each on 16 vCPUs (AMD EPYC).", "HSE06 levels in VASP, 4 runs (100 to 101 atoms): 94 to 165 s each on 16 vCPUs (AMD EPYC, Intel Xeon).", "r²SCAN optical spectrum in VASP, 4 runs (100 to 101 atoms): 398 to 661 s each on 16 vCPUs (AMD EPYC, Intel Xeon)."]}